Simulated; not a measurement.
{"formula": "Ni3Pt3Sn2", "space_group": "Pmmm", "property": "Mössbauer parameters", "of": {"nucleus": "119Sn"}, "method": {"name": "r²SCAN", "program": "dft", "known_error": "In our tests its isomer shifts missed 27 measured ones by 0.12 mm/s on average, and its splittings were typically a quarter off, and too large for tin(II)."}, "notes": ["The parameters are for atoms at rest. Velocities are for the γ ray of 23.87 keV. The splitting has the sign of eQVzz, for the excited level's tabulated quadrupole moment Q of −132 mb (Stone, IAEA, INDC(NDS)-0833, 2021).", "The hyperfine field rests on the calculated magnetic order, leaves out its orbital and dipolar parts, and isn't given as a value. At Sb in Pd₂MnSb it was 15% too large (Phys. Rev. C 13, OSTI 7362589).", "The isomer shift is against CaSnO₃ or SnO₂, from the density at the nucleus by a straight line that is fitted to the measured shifts of 27 sites. How well it ranks similar crystals hasn't been tested.", "Spin–orbit coupling is left out, which can move the gradients at and beside Pt and Sn. In our tests it moved some heavy elements' by next to nothing, and Bi's in Bi₂Se₃ by over half.", "The gradients are those of the magnetic state, whose order, uneven filling of the orbitals or slight distortion can give a site a gradient or an asymmetry that the structure's symmetry forbids.", "Where the asymmetry is near 1, the signs and Vzz's axis say little."], "caution": "The crystal's structure or ground state is in some doubt; see the notes after the results.", "structure": {"cell": {"a": 3.846, "b": 3.915, "c": 7.74}, "sites": [["Ni", "1a", 0, 0, 0], ["Ni", "2r", 0, 0.5, 0.2449], ["Pt", "1c", 0, 0, 0.5], ["Pt", "1f", 0.5, 0.5, 0], ["Pt", "1h", 0.5, 0.5, 0.5], ["Sn", "2s", 0.5, 0, 0.2423]], "relaxed_in": "r²SCAN", "starting_structure": "a guess, made by putting other elements into another crystal's structure, and relaxing or resizing it with learned potentials"}, "values": {"sites": {"Sn": {"isomer_shift_mm_per_s": 1.37, "quadrupole_splitting_mm_per_s": 0.09, "Vzz_1e21_V_per_m2": 0.94, "asymmetry": 0.98, "contact_hyperfine_field_T": null}}}, "ground_state": {"method": "r²SCAN", "program": "dft", "energy_above_hull_meV_per_atom": 53, "magnetic_order": "antiferromagnetic", "kind_of_order_is_decided_in_this_method": false}, "notes_on_the_results": {"notes": ["At Sn the asymmetry is so near 1 that the quadrupole splitting and Vzz have no sign.", "At Sn the calculation gives a contact hyperfine field of zero.", "By Löwdin's projections, Sn's valence shell holds 1.45 s and 2.81 p electrons, of which the p orbital along the axis of Vzz holds 0.93 electrons, and the two across it 0.94 each on average. These counts move charge from anions to cations, so they compare only between sites with like neighbours, and to about 0.03 electron. In our tests an imbalance of under 0.2 electron followed the gradient poorly. In a few test crystals an s electron was worth about +3.6 mm/s of shift, and a p electron −0.4.", "The remaining notes are on the crystal's structure and ground state.", "The magnetic order is undecided, since the lowest states are too close to rank with confidence. Only some starts reach its moments, and DFT often gives such a metal moments that the real one lacks, so this one's may not be real."]}, "run_times": {"this_property": ["r²SCAN single point with electric field gradients, 2 runs (16 atoms, spin-polarised): 3.1 min (405 k-points) and 6.5 min (810 k-points) on 16 vCPUs (AMD EPYC).", "r²SCAN single point (16 atoms, 400 k-points, spin-polarised): 4.0 min on 16 vCPUs (AMD EPYC).", "Together these used 3.6 vCPU-hours."]}}